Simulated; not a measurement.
{"formula": "AgMnO3", "space_group": "Cmmm", "property": "plasma frequency and Fermi velocity", "method": {"name": "r²SCAN+U (U = 1.7 eV on Mn)", "program": "The DFT code and BoltzTraP2 26.3.1", "known_error": "In our tests on 28 metals, its plasma frequencies missed the measured ones by 13% in the median and were mostly too high, most of all in the magnets Fe and FeSn, at 1.7 and 2.6 times the measured."}, "notes": ["BoltzTraP2 interpolated the bands from 325 irreducible k-points. The sums over the Fermi surface are at 300 K, without spin–orbit coupling. The plasma frequency is Drude's, unscreened. All electrons are taken to have one mean free path λ, which isn't calculated. Correlations that make electrons heavier are left out.", "These figures depend on the U, and this method can leave a real Mott insulator metallic.", "These are the figures of the magnetic order that is given, and can change much with that order.", "The remaining notes are on the crystal's structure and ground state.", "r²SCAN+U can choose the wrong magnetic order, or give one to a crystal that really has none."], "caution": "The crystal's structure or ground state is in some doubt; see the notes after the results.", "values": {"plasma_frequency_eV": 1.97, "rms_fermi_velocity_1e5_m_per_s": 2.33, "resistivity_times_mean_free_path_1e-16_ohm_m2": 34.3, "lowest_plasma_frequency_eV": 1.3, "highest_plasma_frequency_eV": 2.36, "resistivity_times_mean_free_path_along_best_axis_1e-16_ohm_m2": 27.5, "resistivity_times_mean_free_path_along_worst_axis_1e-16_ohm_m2": 62.1, "spin_polarisation_of_current_percent": -6}, "structure": {"cell": {"a": 7.229, "b": 10.354, "c": 2.902}, "sites": [["Ag", "2a", 0, 0, 0], ["Ag", "2b", 0.5, 0, 0], ["Mn", "4f", 0.25, 0.25, 0.5], ["O", "4j", 0, 0.1798, 0.5], ["O", "8p", 0.2047, 0.3637, 0]], "relaxed_in": "r²SCAN+U (U = 1.7 eV on Mn)", "starting_structure": "a calculated one from the Alexandria database"}, "ground_state": {"method": "r²SCAN+U", "program": "dft", "energy_above_hull_meV_per_atom": 44, "magnetic_order": "ferrimagnetic"}, "notes_on_the_results": {"notes": ["The plasma frequency is 2.36 eV along b, 2.08 along a and 1.30 along c, with a root mean square of 1.97.", "The resistivity times λ is 27.5 × 10⁻¹⁶ Ω m² along b, 28.7 along a and 62.1 along c, with a harmonic mean of 34.3.", "The mean plasma frequency is 1.34 eV for the majority spin and 1.43 eV for the minority spin, which add in squares. In these sums the two spins have 0.10 and 0.19 states per eV and atom, with root-mean-square velocities of 2.72 and 2.10 × 10⁵ m/s. With one relaxation time, the current's spin polarisation is 6%, in favour of the minority spin.", "The remaining notes are on the crystal's structure and ground state.", "The crystal comes out as a metal with its U, which suits insulators: a U favours moments, and an order of charges or orbitals that would open a gap can be missed."]}, "run_times": {"this_property": ["r²SCAN+U single point with band energies, 3 runs (10 atoms, 864 k-points, spin-polarised): from 10 s (bands at 320 k-points) to 30 s (bands at 325 k-points) on 16 vCPUs, summing to 57 s.", "BoltzTraP2, band interpolation and Boltzmann transport, 2 runs (10 atoms, 5 bands): 4 s (132 irreducible k-points) and 5 s (325 irreducible k-points) on 4 vCPUs (AMD EPYC).", "Together these used 16 vCPU-minutes."]}}